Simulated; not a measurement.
{"formula": "Ba3TiSn2O9", "space_group": "P-3m1", "property": "large polarons", "method": {"name": "r²SCAN, by Fröhlich's model and Feynman's solution of it, from the band masses, the Born charges and the vibrations at Γ", "program": "dft", "known_error": "In our tests on six simple semiconductors and halides, the electrons' coupling lay within 20% of the value that follows from measurements in five (listed by Devreese, arXiv:cond-mat/0004497) and was half of it in CuCl (whose measured phonon we took from memory), and holes, edges of d or f bands and compounds of Pb, Bi or Po weren't tested."}, "notes": ["Spin–orbit coupling is left out. Where an edge is made of the levels of Sn, other than s levels, it can change that carrier's mass severalfold, and the other values change with the mass.", "Masses are in electron masses, at the polar phonons' energy from each band edge, and α is the Fröhlich coupling. The model leaves out short-range forces, which can trap a carrier whatever its α.", "The remaining notes are on the crystal's structure and ground state.", "In a wide-gap oxide of Ti, V, Nb, Ta, Mo or W, the gap in r²SCAN is typically 0 to 15% below the measured edge of absorption, by our tests."], "values": {"electron_frohlich_coupling": 1.89, "electron_polaron_binding_meV": 133, "electron_polaron_mass_m_e": 0.98, "hole_frohlich_coupling": 3.46, "hole_polaron_binding_meV": 249, "hole_polaron_mass_m_e": null, "mean_longitudinal_polar_phonon_meV": 69}, "structure": {"cell": {"a": 5.777, "c": 7.077}, "sites": [["Ba", "1a", 0, 0, 0], ["Ba", "2d", "1/3", "2/3", 0.3347], ["Ti", "1b", 0, 0, 0.5], ["Sn", "2d", "1/3", "2/3", 0.829], ["O", "3e", 0.5, 0, 0], ["O", "6i", 0.1626, 0.8374, 0.6613]], "relaxed_in": "r²SCAN", "starting_structure": "a calculated one from the Alexandria database"}, "ground_state": {"method": "r²SCAN", "program": "dft", "energy_above_hull_meV_per_atom": 0, "magnetic_order": "none"}, "notes_on_the_results": {"notes": ["ε∞ is 4.68 and ε₀ is 29.0, and 1/ε∞ − 1/ε₀, as a mean over directions, is 0.179. The longitudinal polar modes that screen most lie between 52 and 87 meV.", "Electrons, at Γ: the conductivity mass is 0.68, and α uses ⟨√m⟩² = 0.55. Summed over the polar modes, α is 1.89, and with a mean phonon of 69 meV the length √(ħ/2mω) is 10.1 Å. The polaron is bound by 133 meV, and its mass is 0.98.", "Holes, at A: the conductivity mass is 2.0, and α uses ⟨√m⟩² = 1.8, over 3 bands. Summed over the polar modes, α is 3.46, and with a mean phonon of 69 meV the length √(ħ/2mω) is 5.5 Å. The polaron is bound by 249 meV, and its mass is 4.2. The bands' mixing, which is left out, would make the polaron heavier. By direction and band, the masses run from about 0.77 to 32 or more, so one mass stands for them only roughly. So heavy a carrier, with so short a length, may really be a small polaron, which this model doesn't describe. Many carriers would lie further from the edge than the band was followed, so the conductivity mass and the polaron's mass are rough. The band is no ellipsoid, and by a rough estimate its warping could change the polaron's mass by over a fifth. So the polaron's mass counts as no value. At 0.77 Å⁻¹ from this edge the band is still within 0.05 eV of it, so these carriers' values are rough.", "Each band within 0.12 eV of an edge is calculated out to 0.4 Å⁻¹ from it, and interpolated smoothly between the calculated directions. The conductivity mass is from the carriers' mean squared speed in those bands, by Boltzmann's weights. Their kT is set to two fifths of the phonons' energy, so that a parabolic band's current would be carried at that energy.", "For the coupling and the range of masses, a band is taken as a parabola in each direction, which understates α and the polaron's mass where it flattens further out. Where it doesn't reach the phonons' energy, the parabola is fitted where it comes nearest to that, and is rough. In the coupling, a split-off band counts by its Boltzmann factor at 300 K, or is left out if it's over 0.04 eV away and flat in some direction. A polaron's mass is the conductivity mass times the factor that Feynman's whole solution gives for the ellipsoid that best fits its band."]}, "run_times": {"this_property": ["r²SCAN DFPT Γ-point phonons, permittivity and Born charges with their ground state (15 atoms, 4×4×4 k-mesh, further k-points of its own for the field's response): 30 s on 16 vCPUs (AMD EPYC).", "r²SCAN single point with band energies, 2 runs (15 atoms, 4×4×4 k-mesh, bands at 56 k-points): 16 to 21 s each on 4 vCPUs (AMD EPYC).", "Together these used 10 vCPU-minutes."]}}